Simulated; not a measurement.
{"formula": "YPt", "space_group": "Pnma", "property": "relaxed structure and ground state", "method": {"name": "PBE0", "program": "dft", "in_general": "The crystal is relaxed with density functional theory in a plane-wave PAW code, using PBE0, a hybrid functional with a quarter of exact exchange, with spin. DFT starts from a learned potential's guess (PET-MAD or PET-OMat) where that lies near the starting structure, and from the starting structure too where the guess goes far. A few collinear magnetic orders are tried wherever a moment survives, and the relaxation keeps the starting symmetry unless such an order lowers it. All this is at 0 K, for perfectly ordered crystals, without zero-point energy, spin–orbit coupling, a Hubbard U or long-range dispersion forces. Here r²SCAN relaxes each crystal first and searches its magnetic orders. PBE0 then relaxes it again on a coarser k-mesh, and its energy is corrected to the usual mesh by the change that r²SCAN shows between the two. In HSE06, where we tested it, that leaves an error of about 2 meV per atom in an insulator, and up to 20 in a metal. Where both functionals give a crystal no moments and a gap of over 0.15 eV, and r²SCAN shows that the coarser mesh displaces its structure, that is corrected in the same way."}, "notes": ["PBE0 began from r²SCAN's result, and ran on a coarser k-mesh. Its energy is corrected to the usual mesh by the change that r²SCAN shows between the two, which in a metal leaves it uncertain by 5 to 20 meV per atom."], "structure": {"cell": {"a": 6.997, "b": 4.538, "c": 5.562}, "sites": [["Y", "4c", 0.1823, 0.25, 0.1396], ["Pt", "4c", 0.0419, 0.25, 0.6518]], "relaxed_in": "PBE0", "starting_structure": "a calculated one from the Materials Project", "before_relaxation": {"space_group": "Pnma", "cell": {"a": 7.046, "b": 4.514, "c": 5.552}, "sites": [["Y", "4c", 0.182, 0.25, 0.1396], ["Pt", "4c", 0.0428, 0.25, 0.6529]]}}, "values": {"volume_Å3_per_atom": 22.08, "density_g_per_cm3": 10.68, "formation_energy_eV_per_atom": -1.363, "band_gap_eV": 0.0, "magnetic_order": "none"}, "notes_on_the_results": {"notes": ["Relaxed YPt: space group Pnma, 8 atoms in the primitive cell, 22.08 Å³ per atom, 10.68 g/cm³", "Neighbours: Y has 7 Pt at 2.89 to 3.01 Å. Pt has 7 Y at 2.89 to 3.01 Å and 2 Pt at 2.89 Å. The shortest Y–Y distance is 3.71 Å.", "Formation energy: −1.363 eV per atom, from hcp Y (space group P6_3/mmc, ferromagnetic in the lowest state that our search found in PBE0, unlike the real metal) and fcc Pt (space group Fm-3m, ferromagnetic in the lowest state that our search found in PBE0, unlike the real metal).", "Magnetism: no moments. No lower state with moments came from a search in r²SCAN, or from a start with high spins in PBE0.", "r²SCAN had relaxed the crystal to 22.06 Å³ per atom.", "Band gap (PBE0): none, so it is a metal."]}, "run_times": {"this_calculation": ["r²SCAN single point, 9 runs: from 4 s (8 atoms, 90 k-points) to 44 s (16 atoms, 96 k-points, spin-polarised, light settings) on 4 vCPUs, summing to 2.4 min.", "r²SCAN single point (8 atoms, 180 k-points, spin-polarised, light settings): 3 s on one H100 GPU.", "r²SCAN single point, 4 runs: from 6 s (8 atoms, 180 k-points, spin-polarised, light settings) to 17 s (16 atoms, 96 k-points, spin-polarised, light settings) on 16 vCPUs, summing to 39 s.", "r²SCAN relaxation (8 atoms, 224 k-points, 5 steps): 16 s on 4 vCPUs (Intel Xeon 6975P-C).", "PBE0 single point, 3 runs (8 atoms, 90 k-points): from 1.8 min to 4.7 min (spin-polarised) on 16 vCPUs (Intel Xeon), summing to 11 min.", "PBE0 relaxation (8 atoms, 90 k-points, 5 steps): 3.1 min on 16 vCPUs (AMD EPYC).", "Together these used 4.1 vCPU-hours and 3 s of an H100."]}}